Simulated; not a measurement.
{"formula": "Pb2TeO5", "space_group": "C2/c", "property": "second-order optical susceptibility", "method": {"name": "the symmetry of the structure as r²SCAN relaxed it, within 0.03 Å", "program": "dft", "known_error": "It is exact for that structure, but the relaxation can lose a weak distortion, and can't find one that the starting structure's symmetry forbids."}, "notes": ["The values leave out spin–orbit coupling.", "The remaining notes are on the crystal's structure and ground state.", "The gap in r²SCAN is typically 20 to 30% too narrow, by our tests.", "With spin–orbit coupling a gap in r²SCAN is usually too narrow, so it needn't be nearer the real one than the gap without."], "structure": {"cell": {"a": 13.126, "b": 5.762, "c": 7.564, "beta": 123.87}, "sites": [["Pb", "8f", 0.1587, 0.4906, 0.0026], ["Te", "4a", 0, 0, 0], ["O", "4e", 0, 0.1247, 0.25], ["O", "8f", 0.0553, 0.2978, 0.6282], ["O", "8f", 0.165, 0.1102, 0.1303]], "relaxed_in": "r²SCAN", "starting_structure": "a measured one from the Crystallography Open Database"}, "values": {"powder_d_pm_per_V": 0.0, "largest_d_with_pump_and_harmonic_polarised_alike_pm_per_V": 0.0}, "ground_state": {"method": "r²SCAN", "program": "dft", "energy_above_hull_meV_per_atom": 0, "magnetic_order": "none"}, "notes_on_the_results": {"notes": ["It is zero, since the crystal has an inversion centre.", "The remaining notes are on the crystal's structure and ground state.", "The crystal's relaxation began in space group Cc with 16 atoms in the primitive cell, and ended within 0.03 Å of the higher symmetry of space group C2/c."]}}